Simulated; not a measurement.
{"layers_of": "SiF", "formula": "SiF", "series": "Only the coverage changes.", "face": "ZrSi₂(021)", "about": "Part of a network of reactions for the thermal atomic layer deposition of ZrSi2 on itself. The slab was cut from the crystal at rev-vdW-DF2's lattice (a = 3.698, b = 14.789, c = 3.674 Å), and is 8.9 Å thick, with its lowest 56% of atoms held and Si outermost. In rev-vdW-DF2 it had the lowest surface energy, by only 2.8%, of 36 endings of 9 low-index faces that aren't polar, each in its smallest cell, at chemical potentials midway between those of the film's equilibria with its two neighbouring solids. In rev-vdW-DF2's tests of this slab with Cl, CO and an adatom, a finer k-mesh than the energies' moved an energy of adsorption by up to 0.02 eV (1.3%), a wider cell (where the site was the same) by 0.03 eV (2.3%), and more held layers by 0.10 eV (7.1%), where the percentages are of those energies' mean size. By rev-vdW-DF2's static energies this ending would take up more Si even at the film's Si-poor limit, so a lone fragment here binds to a face that would probably be partly covered.", "method": "Plane-wave PAW DFT in our DFT code. rev-vdW-DF2 made the structures and vibrations, from starts that learned potentials proposed, and r²SCAN+rVV10, optB88-vdW and RPBE are single points on those structures. optB88-vdW is close kin to rev-vdW-DF2, so their agreement shows little. RPBE has no dispersion, so it binds large fragments too weakly, to the slab and to each other. A star marks what is adsorbed. Energies are electronic, with no zero-point energy unless they say so. PET-MAD ran with D3 dispersion. The slab is Zr18Si36, with its lowest 30 atoms held, in a cell of 0.92 nm² by 27.5 Å, with a dipole correction. Its k-mesh is 2×2 shifted for structures and 3×3 for energies, which are extrapolated from a Gaussian smearing of 0.2 eV. Each energy had a search for lower electronic states. rev-vdW-DF2's also tested for a magnet, and the other methods have spin only where it found one. Each layer is the lowest that was found with every copy whole and touching the slab, and with no atom of the slab over about 1.8 Å from its site. It has to repeat with the cell, so an order that doesn't fit is missed. Copies may not come within bonding distance, of about 1.25 single bonds, except by metal, Si or B atoms, or as bare P. Nothing here tests a layer against breaking up, or against a compound of the film.", "known_errors": ["Against 9 binding energies of H, O and small molecules on Ru, Rh and Ir, derived from measurements, the mean absolute error was 0.33 eV (29% of the mean size) in rev-vdW-DF2, 0.49 (43%) in r²SCAN+rVV10, 0.33 (29%) in optB88-vdW and 0.29 (25%) in RPBE. In rev-vdW-DF2, all of them were too strong. RPBE's error is mostly that of NH₃ and two alkanes, which it binds too weakly or not at all. In rev-vdW-DF2, 7 differences between them of over 0.2 eV (0.61 on average) were 25% off, and 100% had the right sign. So rev-vdW-DF2 missed our pass mark (0.2 eV and 25%, with differences under 50% off and 85% right in sign). Trends between faces are barely tested. No measured case had a halogen, a precursor or a large ligand, or was on Mo or a compound.", "Against the 7 densest layers seen in vacuum on Ru and Rh, the mean absolute error was 0.10 of a layer (17% of the mean size) in rev-vdW-DF2, 0.14 (23%) in r²SCAN+rVV10, 0.10 (17%) in optB88-vdW and 0.08 (14%) in RPBE. Ours end where one more molecule binds by under 30 kT, partly at assumed temperatures, and Cl's and Br's were 56% and 31% too dense in rev-vdW-DF2, though slow sticking may limit the measured ones. Against 2 measured falls of binding with coverage on Ru, the mean absolute error was 0.18 eV (41% of the mean size) in rev-vdW-DF2, 0.15 (34%) in r²SCAN+rVV10, 0.18 (40%) in optB88-vdW and 0.07 (16%) in RPBE. So rev-vdW-DF2 met our pass mark (20% in the layers, and 0.2 eV and 50% in the falls). No measured case was of a large ligand, or on Mo or a compound.", "For 42 random fragments and faces, a search twice as long from another seed differed by 0.010 eV a copy on average over 216 counts (4% of their mean change with coverage), and 0.24 at worst, where no atom of the slab had moved by over 0.8 Å. Where one had, it was 0.037 eV a copy on average over 69 counts (11% of their mean change with coverage), and 0.23 at worst.", "In 54 random cases with no spin in the narrower cells, VASP's r²SCAN+rVV10 gave the changes in a copy's mean energy with coverage within 0.011 eV of this program's on average (2.4% of their mean size), and 0.05 eV at worst."], "search": "At each count the learned potential PET-MAD began 64 to 128 relaxations, of ordered and random arrangements and of changes to the lowest. Another learned potential also ranked the lowest, with short anneals. DFT relaxed up to 4 of each count, and a lower one may exist.", "reaction": "HF(g) + SiH4(g) → SiF* + 2.5 H2(g)", "how_to_read": "A further copy's energy is the mean for those added since the row before. Structures have z from the clean slab's highest atom. Only the last listed copy vibrates, with everything else still, and it needn't be a typical one.", "clean_face_in_rev-vdW-DF2": {"sides_Å": [[9.95, 0.0], [-3.76, 9.21]], "repeats_of_its_smallest_cell": 3, "work_function_eV": 4.95, "highest_atoms_Å": "Si 7.22 1.83 -2.34; Si -0.66 4.90 -2.34; Si 1.40 7.97 -2.34; Si 4.32 6.01 -1.93; Si -3.57 9.08 -1.93; Si 2.26 2.94 -1.93; Zr 6.62 4.46 -1.29; Zr -1.27 7.53 -1.29; Zr 4.56 1.40 -1.29; Zr -0.40 2.49 -1.06; Zr 1.67 5.56 -1.06; Zr 3.73 8.63 -1.06; Si 3.88 4.08 -0.41; Si 5.93 7.15 -0.41; Si 1.81 1.01 -0.41; Si 7.02 1.96 0.00; Si -0.86 5.03 0.00; Si 1.20 8.10 0.00"}, "layers": [{"copies": 1, "per_nm²": 1.1, "each_further_copy_eV": {"rev-vdW-DF2": -1.96, "r²SCAN+rVV10": -2.04, "optB88-vdW": -1.85, "RPBE": -1.58, "range": "0.46 eV, 25% of their mean size (0.19 eV without RPBE)", "signs": "agree"}, "in_rev-vdW-DF2": {"copies_by_their_bonds": {"Si to 3 Si and 2 Zr": 1}, "bonds_to_the_slab_Å": {"Si–Si": "2.41 to 2.72", "Si–Zr": "2.94"}, "mean_bader_charge_e": -0.27, "work_function_eV": 5.12, "largest_move_of_a_slab_atom_Å": 0.16, "the_last_copy's_wavenumbers_cm-1": "91 118 185 204 290 807", "structure_Å": "F 3.93 6.27 2.21; Si 4.05 6.19 0.60"}}, {"copies": 4, "per_nm²": 4.4, "each_further_copy_eV": {"rev-vdW-DF2": -1.38, "r²SCAN+rVV10": -1.45, "optB88-vdW": -1.35, "RPBE": -0.94, "range": "0.51 eV, 40% of their mean size (0.10 eV without RPBE)", "signs": "agree"}, "mean_of_all_copies_eV": {"rev-vdW-DF2": -1.53, "r²SCAN+rVV10": -1.6, "optB88-vdW": -1.47, "RPBE": -1.1}, "in_rev-vdW-DF2": {"copies_by_their_bonds": {"Si to 2 Si and 1 Zr": 3, "Si to 2 Si and 2 Zr": 1}, "bonds_to_the_slab_Å": {"Si–Si": "2.25 to 2.69", "Si–Zr": "2.86 to 2.95"}, "to_the_nearest_other_copy_Å": "2.34 to 2.70", "contacts_of_bonding_length_between_copies": {"Si–Si": 2}, "mean_bader_charge_e": -0.19, "work_function_eV": 5.73, "largest_move_of_a_slab_atom_Å": 0.15, "the_last_copy_is_bonded": "Si to 2 Si and 1 Zr", "the_last_copy's_wavenumbers_cm-1": "83 140 189 246 321 805", "structure_Å": "F 7.04 5.13 2.70; Si 7.24 5.89 1.28; F 5.13 3.23 2.46; Si 5.30 3.13 0.87; F 6.55 8.97 2.14; Si 7.72 8.18 1.31; F 4.10 0.74 2.70; Si 3.48 0.28 1.28"}}, {"copies": 6, "per_nm²": 6.6, "each_further_copy_eV": {"rev-vdW-DF2": -1.27, "r²SCAN+rVV10": -1.11, "optB88-vdW": -1.17, "RPBE": -0.75, "range": "0.52 eV, 48% of their mean size (0.16 eV without RPBE)", "signs": "agree"}, "mean_of_all_copies_eV": {"rev-vdW-DF2": -1.44, "r²SCAN+rVV10": -1.44, "optB88-vdW": -1.37, "RPBE": -0.98}, "in_rev-vdW-DF2": {"copies_by_their_bonds": {"Si to 2 Si and 1 Zr": 2, "Si to 2 Si and 2 Zr": 2, "Si to 3 Si and 2 Zr": 1, "Si to 1 Si and 2 Zr": 1}, "bonds_to_the_slab_Å": {"Si–Si": "2.34 to 2.83", "Si–Zr": "2.68 to 2.99"}, "to_the_nearest_other_copy_Å": "2.37 to 3.77", "contacts_of_bonding_length_between_copies": {"Si–Si": 3}, "mean_bader_charge_e": -0.22, "work_function_eV": 6.0, "largest_move_of_a_slab_atom_Å": 0.64, "the_last_copy_is_bonded": "Si to 1 Si and 2 Zr", "the_last_copy's_wavenumbers_cm-1": "94 116 211 216 245 838", "structure_Å": "F -2.18 7.18 2.50; Si -2.08 8.22 1.25; F 0.23 10.58 2.56; Si -0.26 9.74 1.26; F 4.11 6.11 2.23; Si 4.14 6.07 0.62; F 8.91 0.55 2.40; Si 9.57 0.24 0.94; F 7.81 3.62 2.60; Si 8.05 3.61 1.01; F 1.08 3.80 2.46; Si 0.68 3.90 0.90"}}, {"copies": 8, "per_nm²": 8.7, "each_further_copy_eV": {"rev-vdW-DF2": -1.25, "r²SCAN+rVV10": -1.3, "optB88-vdW": -1.29, "RPBE": -0.62, "range": "0.68 eV, 61% of their mean size (0.05 eV without RPBE)", "signs": "agree"}, "mean_of_all_copies_eV": {"rev-vdW-DF2": -1.39, "r²SCAN+rVV10": -1.4, "optB88-vdW": -1.35, "RPBE": -0.89}, "in_rev-vdW-DF2": {"copies_by_their_bonds": {"Si to 2 Si and 1 Zr": 3, "Si to 1 Si and 2 Zr": 3, "Si to 1 Si and 1 Zr": 2}, "bonds_to_the_slab_Å": {"Si–Si": "2.33 to 2.93", "Si–Zr": "2.64 to 3.09"}, "to_the_nearest_other_copy_Å": "2.36 to 2.67", "contacts_of_bonding_length_between_copies": {"Si–Si": 5}, "mean_bader_charge_e": -0.15, "work_function_eV": 6.24, "largest_move_of_a_slab_atom_Å": 0.37, "the_last_copy_is_bonded": "Si to 2 Si and 1 Zr", "the_last_copy's_wavenumbers_cm-1": "73 137 182 212 299 830", "structure_Å": "F 4.89 1.80 2.47; Si 3.76 1.65 1.29; F 8.10 8.06 2.51; Si 8.82 8.79 1.26; F 1.97 7.17 2.75; Si 2.45 6.93 1.22; F 5.30 7.83 2.82; Si 4.80 7.27 1.40; F -0.10 3.87 2.73; Si 0.32 3.67 1.18; F 8.59 1.25 2.63; Si 8.59 1.14 1.03; F 3.09 4.56 2.86; Si 2.69 3.84 1.46; F 6.32 4.58 2.52; Si 5.77 5.09 1.09"}}, {"copies": 10, "per_nm²": 10.9, "each_further_copy_eV": {"rev-vdW-DF2": -1.05, "r²SCAN+rVV10": -1.06, "optB88-vdW": -1.08, "RPBE": -0.38, "range": "0.70 eV, 78% of their mean size (0.03 eV without RPBE)", "signs": "agree"}, "mean_of_all_copies_eV": {"rev-vdW-DF2": -1.32, "r²SCAN+rVV10": -1.33, "optB88-vdW": -1.3, "RPBE": -0.79}, "in_rev-vdW-DF2": {"copies_by_their_bonds": {"Si to 1 Si and 2 Zr": 3, "Si to 2 Si and 1 Zr": 3, "Si to 1 Si": 2, "Si to 1 Si and 1 Zr": 1, "Si to 1 Zr": 1}, "bonds_to_the_slab_Å": {"Si–Si": "2.30 to 2.92", "Si–Zr": "2.64 to 3.11"}, "to_the_nearest_other_copy_Å": "2.31 to 2.44", "contacts_of_bonding_length_between_copies": {"Si–Si": 9}, "mean_bader_charge_e": -0.09, "work_function_eV": 6.57, "largest_move_of_a_slab_atom_Å": 0.48, "the_last_copy_is_bonded": "Si to 1 Zr", "the_last_copy's_wavenumbers_cm-1": "132 153 177 314 395 794", "structure_Å": "F 8.02 1.02 2.72; Si 8.26 0.83 1.13; F 2.67 8.03 2.63; Si 2.98 7.35 1.19; F -0.32 3.89 2.66; Si 0.50 3.89 1.26; F 1.31 1.68 2.77; Si 0.70 1.10 1.37; F 5.77 7.53 3.02; Si 6.71 7.94 1.77; F -0.14 6.89 2.58; Si -1.06 7.27 1.32; F 4.07 0.55 2.36; Si 4.22 1.71 1.23; F 4.53 3.53 3.98; Si 4.27 3.73 2.40; F 7.16 5.02 2.42; Si 6.13 4.54 1.25; F 1.92 5.48 3.47; Si 2.46 5.10 1.98"}}, {"copies": 11, "per_nm²": 12.0, "mean_of_all_copies_eV": {"rev-vdW-DF2": -1.19, "r²SCAN+rVV10": -1.21, "optB88-vdW": -1.16, "RPBE": -0.64}, "in_rev-vdW-DF2": {"copies_by_their_bonds": {"Si to 1 Si": 3, "Si to 1 Si and 2 Zr": 3, "Si to 2 Si and 1 Zr": 2, "Si to 1 Si and 1 Zr": 2, "Si to 2 Si and 2 Zr": 1}, "bonds_to_the_slab_Å": {"Si–Si": "2.34 to 2.81", "Si–Zr": "2.61 to 3.04"}, "to_the_nearest_other_copy_Å": "2.34 to 2.48", "contacts_of_bonding_length_between_copies": {"Si–Si": 11}, "mean_bader_charge_e": -0.12, "work_function_eV": 6.49, "largest_move_of_a_slab_atom_Å": 1.29, "the_last_copy_is_bonded": "Si to 1 Si and 1 Zr", "the_last_copy's_wavenumbers_cm-1": "156 200 230 265 351 849", "structure_Å": "F 0.07 7.87 3.66; Si -0.03 8.71 2.30; F -2.44 6.80 2.29; Si -2.04 8.02 1.26; F 0.45 4.47 2.51; Si 1.02 3.93 1.09; F 2.22 6.87 2.66; Si 2.54 6.68 1.08; F 5.70 4.73 2.62; Si 5.46 5.16 1.08; F 3.20 4.39 3.09; Si 3.21 3.33 1.86; F 1.11 1.60 2.90; Si 0.75 0.97 1.45; F 8.07 1.01 2.75; Si 8.29 1.00 1.13; F 5.20 1.88 4.11; Si 4.66 1.63 2.62; F 7.94 3.68 2.49; Si 7.70 3.42 0.93; F 5.08 7.76 2.87; Si 4.75 7.43 1.33"}}, {"copies": 12, "per_nm²": 13.1, "mean_of_all_copies_eV": {"rev-vdW-DF2": -1.08, "r²SCAN+rVV10": -1.09, "optB88-vdW": -1.04, "RPBE": -0.54}, "in_rev-vdW-DF2": {"copies_by_their_bonds": {"Si to 1 Si": 5, "Si to 1 Si and 1 Zr": 3, "Si to 2 Si and 1 Zr": 2, "Si to 3 Si and 2 Zr": 1, "Si to 1 Si and 2 Zr": 1}, "bonds_to_the_slab_Å": {"Si–Si": "2.32 to 2.78", "Si–Zr": "2.64 to 3.07"}, "to_the_nearest_other_copy_Å": "2.30 to 2.61", "contacts_of_bonding_length_between_copies": {"Si–Si": 14}, "mean_bader_charge_e": -0.07, "work_function_eV": 6.6, "largest_move_of_a_slab_atom_Å": 0.38, "the_last_copy_is_bonded": "Si to 1 Si", "the_last_copy's_wavenumbers_cm-1": "115 174 186 256 425 848", "structure_Å": "F -1.53 5.54 3.69; Si -1.50 6.23 2.22; F 2.26 2.85 2.04; Si 2.02 3.15 0.48; F 7.03 -0.51 3.53; Si 6.56 -0.72 2.01; F -2.28 9.31 2.37; Si -1.20 8.98 1.19; F 4.38 1.74 2.94; Si 4.78 0.89 1.61; F 4.24 4.55 3.41; Si 5.03 4.58 2.00; F 5.58 7.58 2.92; Si 6.16 6.60 1.77; F 0.39 8.04 4.10; Si 0.34 7.74 2.52; F 1.87 5.41 2.98; Si 2.09 6.24 1.60; F 8.97 0.94 2.56; Si 8.71 0.82 0.96; F 0.02 3.50 2.87; Si -0.96 3.37 1.62; F 6.85 2.46 3.79; Si 6.82 3.13 2.33"}}, {"copies": 13, "per_nm²": 14.2, "each_further_copy_eV": {"rev-vdW-DF2": -0.2, "r²SCAN+rVV10": -0.12, "optB88-vdW": -0.09, "RPBE": 0.42, "range": "0.62 eV, 299% of their mean size (0.11 eV without RPBE)", "signs": "differ, but only by RPBE's"}, "mean_of_all_copies_eV": {"rev-vdW-DF2": -1.01, "r²SCAN+rVV10": -1.02, "optB88-vdW": -0.97, "RPBE": -0.46}, "in_rev-vdW-DF2": {"copies_by_their_bonds": {"Si to 1 Si": 4, "Si to 2 Si and 1 Zr": 3, "no bond to the slab": 2, "Si to 1 Si and 2 Zr": 2, "Si to 1 Si and 1 Zr": 1, "Si to 3 Si and 2 Zr": 1}, "bonds_to_the_slab_Å": {"Si–Si": "2.39 to 2.85", "Si–Zr": "2.67 to 2.99"}, "to_the_nearest_other_copy_Å": "2.29 to 2.48", "contacts_of_bonding_length_between_copies": {"Si–Si": 18, "F–Si": 1}, "mean_bader_charge_e": -0.08, "work_function_eV": 6.75, "largest_move_of_a_slab_atom_Å": 0.34, "the_last_copy_is_bonded": "Si to 1 Si", "the_last_copy's_wavenumbers_cm-1": "152 163 187 241 367 838", "structure_Å": "F -2.57 4.99 4.48; Si -2.11 5.16 2.94; F 2.11 3.04 1.85; Si 1.10 4.09 1.09; F 7.38 0.02 3.02; Si 6.54 -0.08 1.65; F -1.98 8.11 2.56; Si -1.13 8.45 1.20; F 3.86 1.50 3.05; Si 4.35 0.98 1.60; F 4.10 4.00 3.46; Si 4.70 4.30 1.99; F 5.47 7.21 3.15; Si 6.00 6.25 1.97; F 0.95 8.16 4.05; Si 0.87 7.70 2.51; F 3.18 5.96 2.47; Si 2.64 6.79 1.12; F 9.74 0.31 2.12; Si 9.53 0.31 0.54; F -0.48 2.49 3.27; Si -0.98 3.07 1.84; F 0.86 5.01 4.28; Si 0.20 5.39 2.87; F 6.56 2.34 3.79; Si 6.59 2.93 2.30"}}], "denser_layers": "With 14 copies PET-MAD's relaxations left no such layer: a copy broke up (61 starts); a copy rose out of contact with the slab (2 starts); one of the slab's atoms left its site (1 start). DFT didn't try that count. So the last row is where the search ended, and a real layer may saturate before or after it.", "unevenness": "In rev-vdW-DF2 these counts lie above patches of a thinner and a denser layer: 12 (0.25 eV a cell). Either the copies gather into islands, or the denser layer rebuilds the face, or the cell or the search missed a lower arrangement.", "whether_the_methods_agree_on_further_copies": {"margin_eV": 0.05, "on_each_member's_sign": {"agree": 5, "disagree": 1}, "on_each_pair's_order": {"agree": 14, "disagree": 1}}, "doubts": ["Some of these results are doubtful; see the notes after them."], "notes_on_the_results": {"doubts": ["With 11 in the cell, atoms of the slab move by up to 1.3 Å, which the listed structures don't show. So those energies include a lifting of atoms or a rebuilding of the face, which wasn't searched for itself. They can lie several eV a cell above the lowest, so no further copy's energy is listed between such a row and the next."]}, "run_times": ["a search for a fragment's layers with the learned potential PET-MAD (84 atoms): 2,314 s on 16 vCPUs (AMD EPYC).", "anneals by molecular dynamics, and relaxations with a learned potential, and not DFT, 8 runs (56 to 80 atoms): 31 to 109 s each on one shared H100.", "relaxations with a learned potential, and not DFT, 8 runs (56 to 80 atoms): 1 to 2 s each on one shared H100.", "rev-vdW-DF2 relaxation of a slab in our DFT code, 33 runs (54 to 80 atoms): 18 to 446 s each on 16 vCPUs (AMD EPYC, Intel Xeon).", "rev-vdW-DF2 single point on a slab in our DFT code, with a search for lower electronic states, 10 runs (54 to 80 atoms): 10 to 433 s each on 16 vCPUs (AMD EPYC, Intel Xeon).", "r²SCAN+rVV10 single point on a slab in our DFT code, with a search for lower electronic states, 9 runs (54 to 80 atoms): 47 to 227 s each on 16 vCPUs (AMD EPYC, Intel Xeon).", "optB88-vdW single point on a slab in our DFT code, with a search for lower electronic states, 9 runs (54 to 80 atoms): 16 to 120 s each on 16 vCPUs (AMD EPYC, Intel Xeon).", "RPBE single point on a slab in our DFT code, with a search for lower electronic states, 9 runs (54 to 80 atoms): 16 to 86 s each on 16 vCPUs (AMD EPYC, Intel Xeon).", "rev-vdW-DF2 force constants of an adsorbate by finite differences in our DFT code, 8 runs (56 to 80 atoms): 104 to 304 s each on 16 vCPUs (AMD EPYC, Intel Xeon)."]}